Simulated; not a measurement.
{"formula": "Ca4CdF10", "space_group": "R-3m", "property": "relaxed structure and formation energy", "method": {"name": "r²SCAN", "program": "dft", "known_error": "On oxides and halides in our tests, it missed measured formation enthalpies by 0.07 eV per atom and volumes by 1% on average. Its competing phases and elements may have used any of our builds. Put on one zero, their energies agreed within 0.13 meV per atom in nine of ten, but about one magnetic run in fifty ended in another state."}, "notes": ["A learned potential took the relaxation's first steps, and DFT finished it. No distortion of lower symmetry was looked for, except any that an order of spins or orbitals brings, so the crystal may be unstable against one.", "The hull is built from a list of measured and predicted phases of these elements, in the same method. Most of those were relaxed by a learned potential and then loosely by DFT, which in a few left the potential's cell as it was.", "A label such as Ca1 counts that element's sites, in the structure's order.", "The formation energy is relative to fcc Ca, hcp Cd and F₂ molecules.", "Our list of phases has no other structure of this formula, so none was compared.", "The gap of a halide in r²SCAN is typically 25 to 35% too narrow, by our tests."], "values": {"formation_energy_eV_per_atom": -3.894, "energy_above_hull_meV_per_atom": 1, "cohesive_energy_eV_per_atom": 5.11, "band_gap_eV": 5.52, "gap_is_direct": false, "least_direct_gap_eV": 5.8, "density_g_per_cm3": 3.84, "volume_Å3_per_atom": 13.34, "magnetic_order": "none", "dimensions_of_bonding": 3, "is_polar": false, "nearest_neighbours_Å": {"Cd–F": 2.33, "Ca–F": 2.35}, "neighbours": {"Ca1 and Ca2": "8 F at 2.35 to 2.36 Å [CaF₈ cube]", "Cd": "8 F (2 at 2.33 and 6 at 2.35 Å) [CdF₈ cube]", "F1": "1 Cd at 2.33 Å and 3 Ca at 2.35 Å", "F2, F3 and F5": "4 Ca at 2.35 to 2.36 Å", "F4": "3 Cd at 2.35 Å and 1 Ca at 2.35 Å"}, "shortest_distances_of_other_pairs_Å": {"Ca–Cd": 3.83, "Ca–Ca": 3.84, "Cd–Cd": 3.84}, "lowest_mixture_of_other_formulas": [{"formula": "CaF2", "space_group": "Fm-3m", "share_of_atoms": 0.8, "formation_energy_eV_per_atom": -4.245, "structure_is_from": "the Materials Project"}, {"formula": "CdF2", "space_group": "Fm-3m", "share_of_atoms": 0.2, "formation_energy_eV_per_atom": -2.495, "structure_is_from": "the Materials Project"}], "energy_above_that_mixture_meV_per_atom": 1}, "structure": {"cell": {"a": 3.838, "c": 47.046}, "sites": [["Ca", "6c", 0, 0, 0.2001], ["Ca", "6c", 0, 0, 0.3996], ["Cd", "3a", 0, 0, 0], ["F", "6c", 0, 0, 0.0496], ["F", "6c", 0, 0, 0.15], ["F", "6c", 0, 0, 0.2502], ["F", "6c", 0, 0, 0.3497], ["F", "6c", 0, 0, 0.4498]], "relaxed_in": "r²SCAN", "before_relaxation": {"source": "a calculated one from the Alexandria database", "space_group": "R-3m", "cell": {"a": 3.893, "c": 47.684}, "sites": [["Ca", "6c", 0, 0, 0.1999], ["Ca", "6c", 0, 0, 0.4], ["Cd", "3a", 0, 0, 0], ["F", "6c", 0, 0, 0.0496], ["F", "6c", 0, 0, 0.1499], ["F", "6c", 0, 0, 0.2503], ["F", "6c", 0, 0, 0.3498], ["F", "6c", 0, 0, 0.4497]]}}, "notes_on_the_results": {"notes": ["Through its 8 F, Ca1 shares edges with 12 Ca. Through its 8 F, Ca2 shares edges with 9 Ca and 3 Cd. Through its 8 F, Cd shares edges with 6 Ca and 6 Cd.", "The relaxed crystal is itself among the listed phases, one from Alexandria.", "No moments survive from a start with parallel spins.", "The band gap is indirect, from the zone-boundary point k = (0, 0.5, 1) to Γ. The least direct gap lies at Γ. Here k is in the reciprocal axes of the conventional cell."]}, "run_times": {"relaxation_and_ground_state": ["The learned potential PET-MAD, first guess at the structure, which DFT may not use (15 atoms): 9 s on 4 vCPUs (AMD EPYC).", "r²SCAN single point, 2 runs (15 atoms): 5 s (49 k-points, spin-polarised) and 12 s (200 k-points) on 4 vCPUs.", "r²SCAN relaxation (15 atoms, 49 k-points, 5 steps): 5 s on 4 vCPUs (AMD EPYC).", "r²SCAN single point with band energies, 2 runs (15 atoms, 49 k-points): 6 s (bands at 31 k-points) and 9 s (bands at 51 k-points) on 4 vCPUs (AMD EPYC).", "Together these used 3.1 vCPU-minutes."]}}